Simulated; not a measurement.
{"formula": "K2CeUO6", "space_group": "Fm-3m", "property": "band gap", "method": {"name": "HSE06, without phonons or spin–orbit coupling, but for the values that name the coupling", "program": "dft", "known_error": "In our three tests on gaps that end in an empty f level, HSE06 without spin–orbit coupling lay 0 to 1.1 eV above the measured optical gap."}, "notes": ["The change that spin–orbit coupling makes to the gap is from HSE06 made self-consistent with it."], "structure": {"cell": {"a": 8.646}, "sites": [["K", "8c", 0.25, 0.25, 0.25], ["Ce", "4a", 0, 0, 0], ["U", "4b", 0.5, 0.5, 0.5], ["O", "24e", 0.2594, 0, 0]], "relaxed_in": "r²SCAN", "starting_structure": "a calculated one from the Alexandria database"}, "values": {"band_gap_eV": 3.81, "gap_type": "direct", "valence_top_at": "Γ", "conduction_bottom_at": "Γ", "least_direct_gap_eV": 3.81, "band_gap_with_spin_orbit_eV": 3.24, "least_direct_gap_with_spin_orbit_eV": 3.24}, "ground_state": {"method": "r²SCAN", "program": "dft", "energy_above_hull_meV_per_atom": 32, "band_gap_eV": 2.21, "band_gap_with_spin_orbit_eV": 1.71, "magnetic_order": "none"}, "run_times": {"this_property": ["HSE06 single point, 2 runs (10 atoms): 8 s (3×3×3 k-mesh) and 23 s (4×4×4 k-mesh) on 16 vCPUs.", "HSE06+SOC single point (10 atoms, 3×3×3 k-mesh): 57 s on 16 vCPUs (Intel Xeon).", "Together these used 23 vCPU-minutes."]}}